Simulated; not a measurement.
{"material": "amorphous SiO₂/largely crystalline HfO₂ with an oxide layer of 75% Pr and 25% P", "family": "dipole layers between amorphous silica and largely crystalline hafnia", "design": {"dopant": "Pr", "codopant": "P", "share": 25}, "added_cations_1e14_per_cm2": {"P": 1.81, "Pr": 5.44}, "method": "Learned potentials made this structure. NEP89 quenched the two films, and PET-MAD relaxed them, and then, with every mass set to 25 u, melted the middle of the stack at 5000 K, held it at 3200 K for 4.5 ps, cooled it to 1400 K in 9 ps and then to 100 K, and relaxed it. r²SCAN in our DFT code at 500 eV (PAW, Γ point, dipole correction) then relaxed it for up to 12 steps, towards 0.12 eV/Å. Atoms tagged 0 stayed where the potentials put them, and those tagged 2 moved as one body. The undoped stacks' and crystalline oxides' values were calculated beforehand in our DFT code, with the same PAW files. A threshold shift is the vacuum step of a blank, which is the same stack with a layer of HfO₂, less this stack's. The learned potential is poor for open 4f shells, so it melted La in place of Pr, and only the DFT relaxation tells the two apart. There Pr is trivalent, with its 4f electrons held in the core, so their levels are left out of the gap. In trials with P alone, no chain of bonds joined the silica to the hafnia in 3 of 16 cells. The shift of such a cell is that of two separate faces with the oxide between them, and not of a bonded gate stack.", "check_against_measurements": "This method missed its check: for six elements, differences between mean shifts were 0.32 V off, where 0.25 was allowed and predicting no change gives 0.44. That supports a large change's direction, and not its size. The other quantities are unchecked. No measured shift was compared for P. No measured shift was compared for Pr.", "limits": "There is no silicon channel, gate metal or fixed charge, and the layer was put at the interface by hand. The potentials have no explicit long-range electrostatics. PET-MAD's energies favour large dipoles more than r²SCAN's do, so it probably exaggerates differences between layers. The slab's free faces can set its gap. The melt's height is fixed by an assumed volume for each oxide, which the added thickness mostly repeats.", "note": "This is one small glass. Its step scatters from glass to glass by 0.6 to 1.2 V, depending on the layer, so only the mean of many is a prediction. A state's shares are as our DFT code divides it among the atoms, and another division would give other shares.", "caution": "Some of these results are doubtful; see the notes after them.", "zero_of_the_shifts": "The blank only adds HfO₂ to HfO₂, which should shift nothing, yet its vacuum step lies 0.26 ± 0.05 V from that of the stack with no layer, for an unknown cause. So the zero of these shifts is unsure by about that much, and those from the blank were mostly more negative than the measured ones.", "threshold_shift_of_all_cells_V": {"mean": -0.484, "standard_error": 0.085, "cells": 127, "mean_from_the_stack_with_no_layer": -0.223}, "r2SCAN": {"vacuum_step_hafnia_less_silica_eV": -0.095, "slab_gap_eV": 4.025, "highest_filled_state_shares": {"O": 0.96, "Si": 0.0, "Hf": 0.04, "Pr": 0.0, "P": 0.0}, "lowest_empty_state_shares": {"O": 0.55, "Si": 0.07, "Hf": 0.22, "Pr": 0.16, "P": 0.0}, "threshold_shift_V": -1.493, "largest_force_left_eV_per_angstrom": 0.555, "dopants": {"P": {"effective_coordination_number": 3.97, "oxygen_bond_angstrom": 1.544, "share_of_its_oxygens_on_Si": 0.0, "share_of_its_oxygens_on_Hf": 0.62}, "Pr": {"effective_coordination_number": 5.08, "oxygen_bond_angstrom": 2.389, "share_of_its_oxygens_on_Si": 0.21, "share_of_its_oxygens_on_Hf": 0.64}}, "Si_O_Si_bridges": 46, "oxygens_on_one_Si": 4, "O_O_bonds": 0}, "structure_from_the_learned_potentials": {"cell_angstrom": [10.5, 10.5, 30.0], "elements": "O Si O O Si O O O O O O O Si Si O O Si Si O O Si O O O O O O Si Si O Si Si O Si Si Si O Si O O O Si Si O O O O O Si Si O O Si Si O O O O O O Si O O O O Si O O O O Si O O O O Hf O O Hf O O O O O O O Hf O O O O O O Hf O O O O Hf O O O Hf Hf O O Hf Hf O O O O O O O O Hf O Hf O Hf Hf O Hf O Hf O Hf O Hf Hf O Hf O O Hf O Hf Hf O O Hf O Hf O O O Pr P O Pr Pr Pr O O O O O Pr O O P Pr O O O", "tags": "1110101000100111000001001001111110110001010111110001001000010100101100101222221122111122212121221122121111222111111212221222212121112121222112111111111111111111111111", "positions_angstrom": [[2.691, 5.227, 10.618], [1.699, 7.909, 11.957], [10.493, 1.618, 10.802], [10.174, 3.996, 5.381], [4.874, 2.356, 11.411], [6.128, 1.006, 5.859], [5.731, 1.345, 10.437], [4.032, 7.667, 8.483], [0.287, 7.834, 7.697], [8.171, 8.088, 8.047], [5.387, 9.745, 13.022], [9.475, 1.37, 5.773], [5.433, 10.312, 6.754], [3.194, 4.01, 9.648], [9.686, 8.659, 10.062], [8.769, 10.448, 11.86], [9.619, 8.668, 8.447], [2.504, 10.096, 7.015], [2.319, 4.42, 5.76], [2.261, 8.677, 6.213], [0.765, 8.012, 6.153], [6.992, 6.959, 10.139], [1.303, 0.606, 6.642], [10.314, 9.224, 5.542], [8.3, 7.837, 12.245], [5.412, 8.695, 6.436], [7.575, 3.194, 5.683], [2.146, 5.054, 12.17], [4.615, 8.641, 12.177], [3.72, 1.835, 12.363], [7.053, 6.815, 11.735], [8.906, 1.364, 10.981], [10.215, 4.12, 9.969], [4.936, 7.294, 7.179], [7.403, 3.7, 12.613], [0.726, 3.057, 10.668], [6.409, 2.52, 7.986], [6.594, 1.3, 9.047], [6.242, 6.45, 7.626], [2.036, 2.862, 9.742], [8.523, 5.543, 8.605], [9.372, 8.928, 11.609], [10.264, 0.127, 6.426], [8.121, 1.172, 9.589], [4.554, 3.533, 10.346], [1.261, 6.414, 12.4], [9.762, 5.265, 15.517], [8.348, 2.677, 11.746], [9.132, 2.937, 6.09], [0.816, 5.0, 6.014], [6.099, 10.469, 8.236], [1.996, 8.041, 10.369], [6.217, 2.586, 6.36], [9.75, 4.507, 8.479], [3.553, 6.16, 18.8], [9.269, 3.171, 7.694], [0.504, 5.069, 7.612], [4.152, 6.164, 6.302], [0.719, 6.55, 5.449], [4.362, 9.074, 10.616], [3.755, 4.588, 6.533], [7.395, 0.698, 19.381], [2.544, 9.824, 8.607], [3.454, 4.271, 8.096], [0.312, 8.749, 12.401], [7.463, 6.754, 8.618], [5.951, 2.976, 12.507], [7.796, 3.464, 14.132], [3.888, 0.28, 6.613], [4.923, 3.544, 6.034], [3.246, 8.655, 9.507], [9.679, 10.195, 7.889], [1.769, 0.951, 20.248], [2.795, 2.409, 22.599], [0.069, 2.401, 22.793], [4.199, 7.651, 23.089], [2.827, 0.652, 24.55], [8.079, 0.653, 24.55], [0.481, 5.265, 17.157], [8.434, 6.311, 18.41], [0.063, 5.898, 22.798], [8.073, 4.152, 24.564], [7.324, 2.01, 16.543], [9.844, 3.667, 17.647], [4.463, 1.977, 18.738], [3.983, 9.235, 18.952], [9.446, 4.148, 23.089], [2.823, 4.15, 24.559], [0.388, 0.646, 24.608], [4.561, 1.077, 15.391], [2.786, 5.895, 22.601], [0.287, 7.358, 16.984], [8.036, 5.895, 22.603], [8.723, 3.608, 15.926], [8.046, 2.411, 22.603], [0.07, 9.396, 22.79], [8.898, 9.144, 18.548], [1.423, 7.756, 20.59], [1.537, 2.4, 24.181], [8.076, 7.649, 24.554], [4.198, 0.574, 20.966], [5.634, 7.655, 24.619], [2.397, 5.753, 20.391], [5.327, 2.135, 16.88], [0.659, 5.915, 19.125], [9.244, 4.187, 20.894], [4.199, 4.152, 23.088], [6.788, 2.404, 24.186], [5.316, 9.4, 22.797], [6.383, 5.904, 20.229], [9.504, 0.492, 20.986], [4.62, 3.646, 15.898], [9.174, 7.681, 20.781], [3.916, 4.266, 20.99], [0.444, 10.107, 15.575], [0.384, 7.649, 24.613], [7.948, 0.074, 17.336], [5.639, 0.652, 24.611], [9.451, 7.647, 23.086], [5.632, 4.152, 24.617], [8.239, 9.592, 20.461], [4.205, 0.654, 23.085], [2.824, 7.648, 24.556], [6.783, 5.901, 24.189], [5.32, 2.404, 22.796], [5.433, 0.135, 19.405], [5.312, 5.903, 22.802], [5.145, 7.258, 19.547], [2.793, 9.399, 22.6], [8.284, 5.832, 20.483], [2.497, 9.484, 20.4], [5.861, 10.495, 17.402], [1.536, 9.396, 24.181], [6.016, 6.853, 17.651], [8.045, 9.399, 22.601], [3.171, 2.46, 20.433], [0.382, 4.147, 24.615], [9.456, 0.648, 23.083], [6.786, 9.4, 24.183], [1.39, 9.352, 18.623], [3.25, 7.915, 15.796], [1.532, 5.896, 24.185], [3.897, 7.583, 21.028], [0.104, 7.898, 18.963], [5.604, 7.3, 12.277], [1.697, 3.723, 19.937], [10.026, 2.03, 15.211], [6.577, 0.679, 14.105], [0.262, 1.038, 16.141], [9.886, 0.946, 17.437], [4.006, 5.92, 16.26], [2.917, 9.734, 16.742], [10.27, 2.345, 19.735], [1.153, 3.712, 12.109], [6.334, 8.902, 20.102], [7.394, 5.271, 12.161], [3.079, 8.322, 12.72], [7.86, 7.221, 16.113], [2.929, 2.787, 14.457], [7.213, 4.85, 16.783], [1.692, 1.533, 16.408], [7.408, 6.308, 17.234], [9.722, 8.027, 15.122], [3.161, 4.817, 13.368], [2.096, 4.691, 16.304], [8.058, 9.926, 15.463]]}, "structure_after_r2SCAN": {"cell_angstrom": [10.5, 10.5, 30.0], "elements": "O Si O O Si O O O O O O O Si Si O O Si Si O O Si O O O O O O Si Si O Si Si O Si Si Si O Si O O O Si Si O O O O O Si Si O O Si Si O O O O O O Si O O O O Si O O O O Si O O O O Hf O O Hf O O O O O O O Hf O O O O O O Hf O O O O Hf O O O Hf Hf O O Hf Hf O O O O O O O O Hf O Hf O Hf Hf O Hf O Hf O Hf O Hf Hf O Hf O O Hf O Hf Hf O O Hf O Hf O O O Pr P O Pr Pr Pr O O O O O Pr O O P Pr O O O", "tags": "1110101000100111000001001001111110110001010111110001001000010100101100101222221122111122212121221122121111222111111212221222212121112121222112111111111111111111111111", "positions_angstrom": [[2.725, 5.261, 10.641], [1.714, 7.945, 11.914], [10.485, 1.683, 10.803], [10.174, 3.996, 5.381], [4.922, 2.422, 11.366], [6.128, 1.006, 5.859], [5.787, 1.381, 10.443], [4.032, 7.667, 8.483], [0.287, 7.834, 7.697], [8.171, 8.088, 8.047], [5.377, 9.817, 12.966], [9.475, 1.37, 5.773], [5.433, 10.312, 6.754], [3.236, 4.044, 9.667], [9.694, 8.676, 10.051], [8.769, 10.499, 11.811], [9.619, 8.668, 8.447], [2.504, 10.096, 7.015], [2.319, 4.42, 5.76], [2.261, 8.677, 6.213], [0.765, 8.012, 6.153], [6.988, 6.961, 10.133], [1.303, 0.606, 6.642], [10.314, 9.224, 5.542], [8.284, 7.881, 12.207], [5.412, 8.695, 6.436], [7.575, 3.194, 5.683], [2.182, 5.082, 12.2], [4.617, 8.67, 12.194], [3.67, 1.897, 12.164], [7.038, 6.83, 11.735], [8.897, 1.406, 10.869], [10.248, 4.157, 9.958], [4.936, 7.294, 7.179], [7.424, 3.696, 12.521], [0.758, 3.106, 10.684], [6.409, 2.52, 7.986], [6.594, 1.3, 9.047], [6.242, 6.45, 7.626], [2.077, 2.898, 9.776], [8.523, 5.543, 8.605], [9.361, 8.959, 11.586], [10.264, 0.127, 6.426], [8.146, 1.084, 9.486], [4.652, 3.607, 10.28], [1.272, 6.463, 12.452], [10.463, 4.87, 15.08], [8.198, 2.749, 11.422], [9.132, 2.937, 6.09], [0.816, 5.0, 6.014], [6.099, 10.469, 8.236], [1.992, 8.017, 10.328], [6.217, 2.586, 6.36], [9.75, 4.507, 8.479], [4.183, 6.064, 18.278], [9.269, 3.171, 7.694], [0.504, 5.069, 7.612], [4.152, 6.164, 6.302], [0.719, 6.55, 5.449], [4.362, 9.074, 10.611], [3.755, 4.588, 6.533], [8.212, 0.452, 18.79], [2.544, 9.824, 8.607], [3.454, 4.271, 8.096], [0.302, 8.742, 12.351], [7.463, 6.754, 8.618], [5.92, 3.069, 12.53], [8.152, 3.311, 13.88], [3.888, 0.28, 6.613], [4.923, 3.544, 6.034], [3.258, 8.66, 9.507], [9.679, 10.195, 7.889], [2.582, 0.762, 19.637], [3.596, 2.19, 22.017], [0.87, 2.182, 22.212], [5.0, 7.431, 22.507], [3.628, 0.433, 23.968], [8.88, 0.434, 23.968], [1.019, 4.928, 16.844], [9.092, 5.859, 17.719], [0.864, 5.678, 22.216], [8.874, 3.933, 23.983], [8.121, 1.601, 15.948], [10.439, 3.243, 17.186], [5.363, 1.904, 18.186], [4.798, 9.051, 18.4], [10.247, 3.929, 22.507], [3.624, 3.93, 23.978], [1.189, 0.427, 24.027], [5.32, 1.311, 15.204], [3.587, 5.676, 22.02], [1.092, 6.998, 16.477], [8.837, 5.676, 22.022], [9.511, 3.142, 15.378], [8.846, 2.192, 22.022], [0.87, 9.177, 22.208], [9.694, 8.826, 18.007], [2.233, 7.582, 20.012], [2.338, 2.181, 23.6], [8.876, 7.429, 23.973], [5.001, 0.386, 20.365], [6.435, 7.436, 24.037], [3.112, 5.551, 19.879], [6.291, 2.52, 16.465], [1.189, 5.701, 18.763], [10.027, 3.92, 20.334], [5.0, 3.933, 22.507], [7.588, 2.184, 23.604], [6.116, 9.181, 22.215], [7.252, 5.802, 19.702], [10.287, 0.222, 20.404], [5.337, 3.886, 15.517], [9.977, 7.471, 20.223], [4.696, 4.082, 20.396], [1.053, 9.667, 14.964], [1.185, 7.43, 24.032], [8.711, -0.256, 16.838], [6.44, 0.433, 24.03], [10.252, 7.427, 22.504], [6.433, 3.933, 24.036], [9.007, 9.315, 19.924], [5.006, 0.434, 22.503], [3.624, 7.429, 23.974], [7.584, 5.682, 23.607], [6.121, 2.185, 22.214], [6.238, -0.024, 18.777], [6.113, 5.684, 22.221], [5.947, 7.059, 18.991], [3.594, 9.18, 22.019], [9.168, 5.605, 19.869], [3.32, 9.302, 19.819], [6.622, 10.163, 16.804], [2.336, 9.177, 23.599], [6.591, 6.252, 17.108], [8.846, 9.18, 22.02], [3.975, 2.284, 19.854], [1.182, 3.928, 24.033], [10.257, 0.429, 22.502], [7.586, 9.181, 23.601], [2.251, 9.168, 18.008], [4.325, 8.003, 15.22], [2.332, 5.677, 23.604], [4.709, 7.357, 20.46], [0.954, 7.748, 18.376], [5.595, 7.318, 12.266], [2.46, 3.522, 19.372], [10.712, 1.625, 14.579], [7.06, 0.21, 14.047], [0.949, 0.584, 15.49], [10.641, 0.596, 16.826], [4.358, 5.938, 15.873], [3.959, 9.791, 16.248], [11.042, 2.073, 19.232], [1.145, 3.792, 12.113], [7.108, 8.709, 19.49], [7.415, 5.305, 12.178], [3.058, 8.381, 12.69], [8.311, 6.416, 15.388], [3.565, 2.767, 14.352], [7.822, 4.141, 16.491], [2.371, 1.139, 15.716], [7.958, 5.692, 16.662], [10.26, 7.492, 14.683], [3.252, 4.916, 13.35], [2.672, 4.318, 16.128], [8.71, 9.366, 15.049]]}, "notes_on_the_results": {"known_limit": "Where our DFT code holds a lanthanide's 4f shell in the core, it uses pslibrary's PAW files with an added f projector. That projector was set by agreement with VASP, so a repeat in VASP isn't wholly independent. "}, "run_times": ["melt and quench of 2 cells with the learned potential PET-MAD, 64 runs (166 atoms): 2,110 to 5,185 s each on 4 vCPUs (AMD EPYC, Intel Xeon).", "r²SCAN relaxation in our DFT code, 127 runs (166 atoms): 153 to 1,042 s each on 16 vCPUs (AMD EPYC, Intel Xeon).", "HSE06 single point in our DFT code, 4 runs (166 atoms): 473 to 722 s each on 16 vCPUs (AMD EPYC)."]}